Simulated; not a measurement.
{"formula": "Ir2S3", "space_group": "Pbcn", "property": "dielectric response", "method": {"name": "r²SCAN perturbation theory, at 0 K", "program": "dft"}, "notes": ["In our tests on crystals that have gaps under 1.5 eV and no Pb or Bi, the electronic permittivity was up to 40% off.", "The indices and the reflectance, at normal incidence, hold well below the gap and above the vibrations, and the polarisability is by Clausius and Mossotti's relation. A single permittivity is a mean over directions, and the single index and the reflectance follow from the mean electronic permittivity. The principal indices are listed lowest first, and the birefringence is their spread.", "Tensors have x along a and y in the plane of a and b, and a Born tensor is that of the atom at its site's listed position, with a row for each direction of the field. An element's sites are numbered in the structure's order.", "The listed frequencies are harmonic, at Γ and transverse, with each degenerate set given once. Stability away from Γ wasn't calculated.", "The values leave out spin–orbit coupling."], "caution": "Some of these results are doubtful; see the notes after them.", "structure": {"cell": {"a": 8.502, "b": 6.027, "c": 6.167}, "sites": [["Ir", "8d", 0.1078, 0.2493, 0.0297], ["S", "4c", 0, 0.5452, 0.25], ["S", "8d", 0.1502, 0.1093, 0.391]], "relaxed_in": "r²SCAN", "starting_structure": "a calculated one from the Materials Project"}, "values": {"static_permittivity": 17.5, "electronic_permittivity": 16.4, "ionic_permittivity": 1.12, "refractive_index": 4.05, "principal_refractive_indices": [3.912, 4.08, 4.16], "birefringence": 0.247, "reflectance_below_the_gap": 0.365, "electronic_polarisability_Å3_per_formula_unit": 15.8, "static_permittivity_tensor": [[16.7, 0, 0], [0, 17.5, 0], [0, 0, 18.4]], "electronic_permittivity_tensor": [[15.3, 0, 0], [0, 16.6, 0], [0, 0, 17.3]], "born_charges_e": [{"site": "Ir", "mean": -1.71, "tensor": [[-1.65, 0.35, -1.15], [-0.58, -1.71, -0.52], [-0.66, 0.07, -1.76]]}, {"site": "S1", "mean": 1.07, "tensor": [[1.88, 0, 0.35], [0, 0.66, 0], [0.1, 0, 0.67]]}, {"site": "S2", "mean": 1.17, "tensor": [[0.71, 0.4, 0.15], [0.15, 1.38, 0.53], [-0.2, 0.23, 1.43]]}], "infrared_active_frequencies_cm-1": [93, 121, 131, 151, 157, 173, 304, 318, 330, 341, 345, 364, 368, 370, 373, 385, 393, 422, 442, 442], "permittivity_that_each_adds": [0.18, 0.02, 0.06, 0.0, 0.01, 0.03, 0.0, 0.01, 0.03, 0.07, 0.05, 0.07, 0.19, 0.0, 0.02, 0.24, 0.01, 0.12, 0.0, 0.01], "other_optical_frequencies_cm-1": [104, 125, 128, 129, 140, 146, 147, 152, 160, 168, 171, 176, 178, 182, 187, 303, 307, 313, 331, 336, 340, 350, 353, 359, 365, 365, 371, 375, 377, 386, 396, 397, 404, 427, 432, 460, 471], "highest_polar_longitudinal_frequency_cm-1": 442}, "ground_state": {"method": "r²SCAN", "program": "dft", "energy_above_hull_meV_per_atom": 0, "magnetic_order": "none"}, "notes_on_the_results": {"notes": ["The k-mesh may be coarse for the vibrations. It wasn't refined further, since a small error in their forces would change the static permittivity by under 4%.", "The least direct gap is only 1.13 eV in r²SCAN, whose gaps are usually too narrow, so the electronic permittivity and the figures that follow from it may be too large. In our tests r²SCAN's ε∞ was 7% above measurement in GaAs, but 29% in Cu₂O, whose band edge has d states.", "Of the 1.12 that the ions add to the mean permittivity, 0.24 comes from the vibration at 385 cm⁻¹ (kinetic energy 86% S and 14% Ir), 0.19 from that at 368 cm⁻¹ (84% S and 16% Ir) and 0.18 from that at 93 cm⁻¹ (85% Ir and 15% S). The polar vibrations' mean frequency, weighted by what each adds and taken over inverse squares, is 183 cm⁻¹.", "The lowest optical vibration's kinetic energy is 85% Ir and 15% S, and the highest one's 99% S.", "The structure's symmetry forbids piezoelectricity.", "The remaining notes are on the crystal's structure and ground state.", "At its size, the gap in r²SCAN is typically 20 to 40% too narrow, by our tests, and can be under half the real one."], "on_the_method": {"known_error": "In our tests against measurements, in r²SCAN, electronic permittivities over 5, in transition metals' compounds, were typically 16% too high (12 crystals), and static ones under 20 in those compounds were 13% off (10, mostly measured at room temperature)."}}, "run_times": {"this_property": ["r²SCAN DFPT Γ-point phonons, permittivity and Born charges with their ground state (20 atoms, 72 k-points, further k-points of its own for the field's response): 2.4 min on 16 vCPUs (AMD EPYC)."]}}